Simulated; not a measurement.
{"what": "The passage of one Re atom through graphene with a single C vacancy whose 3 rim atoms are replaced by N.", "series": ["Metals through graphene with a single C vacancy whose 3 rim atoms are replaced by N (the metal changes)", "Re through openings in graphene (the opening changes)"], "method": "Plane-wave PAW DFT in our DFT code, with a smooth cutoff about 510 eV, Gaussian smearing of 0.05 eV, a dipole correction and a search for lower electronic states at each minimum and top. Structures, and every value that names no other method, are from r²SCAN+rVV10 on a shifted 2×2 k-mesh, at its own lattice constant. The values of HSE06+rVV10, rev-vdW-DF2, RPBE are single points at those structures, and not their own minima or saddles. HSE06's rVV10 has our DFT code's own fitted damping. RPBE has no dispersion. Each value under energies includes the change that r²SCAN+rVV10 gave on a shifted 4×4 k-mesh. The periodic cell is neutral, with one guest, and the sheet free-standing, with no substrate, metal film or field. Energies are static, with no zero-point or thermal terms, and with collinear spin and no spin–orbit coupling.", "search": "The learned potential PET-MAD-S 1.6 proposed the structures: it dropped the atom on up to ten spots of each face (or of one, where they're alike) and put it at 16 random places in the sheet, all within 2.3 Å of the defect's middle, and relaxed 15 ways through, of which 2 had their minima relaxed in DFT. The minima and tops given here were then relaxed in r²SCAN+rVV10, with every atom free and the cell fixed, the tops by a climbing elastic band. The atom was also dropped into the widest channel in r²SCAN+rVV10 itself. The path is the lowest over all those hops, which may be joined through copies by symmetry. Hops that looked far lower than the highest weren't climbed. No path was tried on which the atom stays behind in place of one of the sheet's, so a lower route may exist.", "lab_check": "The barriers are unchecked, as we found no measured one for a metal's passage through a known opening. Against related measurements, mostly on supported sheets or bulk crystals, r²SCAN+rVV10 missed two of our marks. Taking a top under the free atom's energy plus 0.3 eV as passable, it gave 4 of 5 reported outcomes (3 of them inferred with DFT's help), but not the only one that was blocked, Au at bilayer silica. For K on graphene it gave a binding 46% (0.46 eV) stronger, and a height just over 7% lower, than those on graphite, against marks of 25% and 7%. It met our marks on 6 bond lengths in graphene's holes (1.2% off on average; 4 are EXAFS fits of N-doped carbon powders) and on adatoms' sites and magnetism (5 of 6 right, but not Co's site).", "known_errors": "The search can miss a lower path or minimum. A second one, with other random starts and twice the effort, moved 5 of 58 random cases' barriers by over 0.1 eV: one down by 0.4 eV (53%), and four up by 8 to 14%. Another learned potential led DFT to a barrier over 0.1 eV lower in 2 of 27 (by 4 to 5%), and to such a deeper minimum in 1 of 28 (by 7% of its binding). Cells about twice as large moved 10 barriers by 0.05 eV on average (1.5% of their mean, but 45% of the smallest), and their binding energies by up to 7%, though the cases that depend most on the k-mesh weren't among them. In 4 cases VASP, on the same structures, differed by up to 0.02 eV in the barrier (at most 8%) and up to 0.13 eV in the binding energy (29% of that one).", "definitions": "A minimum counts if the guest has pulled none of the sheet's atoms from its place and lies within 3.1 Å of the defect's axis, or else only where no other was found. A landing is the lowest such one that an atom dropped from that side relaxed into, which can lie within the sheet, or at which the proposed paths stopped at over 0.5 Å from the middle on that side, if the way from there has the same top. A barrier is the path's top over that landing, so it leaves out the energy to get away again afterwards. The binding energy is the free atom's and the empty sheet's, less that of the deepest minimum that counts, which needn't lie on the path. A height is over the sheet's middle plane, as that lies about the atom. The solid metal is hcp Re.", "empty_sheet": {"cell": "N3C68", "unstrained_lattice_constant_A": 2.455, "faces_are_alike": true, "widest_straight_channel_radius_to_the_nuclei_A": 1.5, "buckling_A": 0.37, "cell_moment_muB": {"r²SCAN+rVV10": 1.0, "HSE06+rVV10": 1.0, "rev-vdW-DF2": 0.68, "RPBE": 0.87}, "work_function_of_the_upper_face_eV": 4.62, "about": "This is the lowest form that was found from starts near the plain cut. One whose atoms have hopped to other sites could be lower.", "largest_move_as_the_opening_relaxed_A": 0.21}, "free_atom_moment_muB": {"r²SCAN+rVV10": 5.0, "HSE06+rVV10": 5.0, "rev-vdW-DF2": 5.0, "RPBE": 5.0}, "outcome": "A trap lies on the path, out of which the atom has to climb about 2.5 eV in r²SCAN+rVV10, more than the barrier from above. In r²SCAN+rVV10 the opening holds the atom 4.3 eV more tightly than the perfect sheet does, so getting away costs more than passing.", "energies": {"barrier_from_above_eV": {"r²SCAN+rVV10": 2.35, "HSE06+rVV10": 2.58, "rev-vdW-DF2": 2.06, "RPBE": 2.1}, "binding_energy_eV": {"r²SCAN+rVV10": 4.42, "HSE06+rVV10": 4.06, "rev-vdW-DF2": 4.67, "RPBE": 3.6}, "top_over_the_free_atom_eV": {"r²SCAN+rVV10": -2.07, "HSE06+rVV10": -1.47, "rev-vdW-DF2": -2.61, "RPBE": -1.5}, "deepest_minimum_over_the_solid_metal_eV": {"r²SCAN+rVV10": 3.54}, "top_over_the_solid_metal_eV": {"r²SCAN+rVV10": 5.88}, "deepest_minimum_over_an_adatom_on_the_perfect_sheet_eV": {"r²SCAN+rVV10": -4.26, "HSE06+rVV10": -4.05, "rev-vdW-DF2": -4.62, "RPBE": -4.15}, "top_over_an_adatom_on_the_perfect_sheet_eV": {"r²SCAN+rVV10": -1.91, "HSE06+rVV10": -1.46, "rev-vdW-DF2": -2.56, "RPBE": -2.05}}, "agreement": {"barrier_from_above": "The 4 functionals span 0.52 eV (22% of r²SCAN+rVV10's value), and agree on the sign.", "binding_energy": "The 4 functionals span 1.07 eV (24% of r²SCAN+rVV10's value), and agree on the sign.", "top_over_the_free_atom": "The 4 functionals span 1.14 eV (55% of r²SCAN+rVV10's value), and agree on the sign."}, "landing_from_above": {"height_A": 1.27, "nearest_neighbours_A": {"N": [1.89, 1.9, 1.9]}, "guest_hirshfeld_moment_muB": 0.96, "guest_bader_charge_e": 1.18, "largest_move_of_a_sheet_atom_A": 0.79, "cell_moment_muB": {"r²SCAN+rVV10": 1.15, "HSE06+rVV10": 1.03, "rev-vdW-DF2": 0.7, "RPBE": 0.9}, "work_function_of_the_upper_face_eV": 3.44}, "top_of_the_path": {"height_A": 0.94, "nearest_neighbours_A": {"N": [1.84, 1.89, 1.89], "C": [2.4]}, "guest_hirshfeld_moment_muB": 0.18, "guest_bader_charge_e": 1.31, "largest_move_of_a_sheet_atom_A": 1.74, "cell_moment_muB": {"r²SCAN+rVV10": 0.0, "HSE06+rVV10": 0.0, "rev-vdW-DF2": 0.0, "RPBE": 0.0}, "work_function_of_the_upper_face_eV": 4.28, "energy_of_bending_the_sheet_alone_eV": 4.17}, "lower_minimum_with_an_atom_of_the_sheet_out_of_its_place": {"under_the_deepest_that_counts_eV": 2.54, "height_A": 0.07, "from_the_axis_A": 0.71, "nearest_neighbours_A": {"N": [1.66, 2.1, 2.1], "C": [2.04, 2.04]}, "sheet_bonds_opened": ["C–N from 1.33 to 2.93 Å", "C–N from 1.33 to 2.93 Å"]}, "path": {"about": "From above to below, in r²SCAN+rVV10, without the finer mesh. Energies count from the landing from above, and the images' include the smearing's entropy.", "steps": [{"minimum_eV": 0.0, "height_A": 1.27, "nearest_neighbours_A": {"N": [1.89, 1.9, 1.9]}}, {"hop": "climbed", "top_eV": 2.22, "images_height_A": [1.27, 1.23, 0.94, 0.59, 0.38, -0.07], "images_eV": [0.0, 0.21, 2.23, -0.64, -2.08, -2.53], "images_cell_moment_muB": [1.1, 1.1, 0.0, 0.0, 0.0, 0.0]}, {"minimum_eV": -2.54, "height_A": -0.07, "nearest_neighbours_A": {"N": [1.66, 2.1, 2.1], "C": [2.04, 2.04]}}, {"hop": "not climbed, as it looked far lower than the highest"}, {"minimum_eV": 0.0, "height_A": -1.27, "nearest_neighbours_A": {"N": [1.89, 1.9, 1.9]}}], "crosses_this_far_from_the_axis_A": 0.7, "higher_paths_tops_eV": [2.71]}, "structures": {"about": "Cartesian positions in Å, from r²SCAN+rVV10, of the guest and of 24 of the sheet's atoms about its way.", "cell": [[14.728, 0.0, 0.0], [-7.364, 12.755, 0.0], [0.0, 0.0, 14.0]], "empty": ["N 1.30 -0.75 -0.04", "C -1.17 2.14 -0.05", "N -0.01 1.50 -0.17", "C -1.22 3.56 -0.01", "C 1.27 -2.08 0.02", "C 2.47 -2.84 0.02", "C 2.44 -0.06 -0.05", "C 3.70 -0.72 -0.03", "C 1.16 2.13 -0.10", "C 2.41 1.39 -0.09", "C 0.00 4.27 -0.02", "C 1.22 3.56 -0.03", "C 3.70 -2.13 0.00", "C 3.64 2.10 -0.06", "C -3.69 -0.72 0.01", "C -3.69 -2.13 0.02", "C -2.47 -2.83 0.03", "C -2.44 -0.05 0.07", "N -1.30 -0.74 0.20", "C -3.65 2.10 0.01", "C -2.41 1.39 0.01", "C 0.00 -4.20 0.05", "C -1.26 -2.08 0.10", "C 0.00 -2.78 0.07"], "landing_from_above": ["Re 0.00 -0.01 1.61", "N 1.39 -0.80 0.59", "C -1.22 2.18 0.29", "N 0.00 1.60 0.61", "C -1.23 3.57 0.07", "C 1.28 -2.15 0.28", "C 2.47 -2.85 0.05", "C 2.50 -0.03 0.28", "C 3.70 -0.72 0.05", "C 1.22 2.18 0.30", "C 2.43 1.40 0.25", "C 0.00 4.27 0.01", "C 1.23 3.57 0.07", "C 3.70 -2.14 0.00", "C 3.66 2.11 0.07", "C -3.70 -0.72 0.05", "C -3.70 -2.14 -0.01", "C -2.47 -2.85 0.05", "C -2.50 -0.03 0.28", "N -1.39 -0.80 0.59", "C -3.66 2.11 0.06", "C -2.43 1.40 0.24", "C 0.00 -4.23 0.05", "C -1.28 -2.15 0.28", "C 0.00 -2.80 0.24"], "top_of_the_path": ["Re -0.13 0.14 1.36", "N 1.34 -0.77 0.58", "C -1.26 2.09 0.52", "N 0.28 1.92 1.49", "C -1.21 3.50 0.30", "C 1.26 -2.13 0.26", "C 2.46 -2.84 0.08", "C 2.49 -0.01 0.34", "C 3.69 -0.71 0.09", "C 1.34 2.27 0.70", "C 2.46 1.43 0.36", "C 0.02 4.26 0.26", "C 1.29 3.62 0.30", "C 3.69 -2.13 0.04", "C 3.68 2.13 0.07", "C -3.74 -0.73 -0.15", "C -3.72 -2.15 -0.20", "C -2.49 -2.85 -0.12", "C -2.55 -0.05 0.09", "N -1.42 -0.79 0.35", "C -3.69 2.10 0.04", "C -2.46 1.37 0.24", "C 0.00 -4.22 -0.01", "C -1.29 -2.14 0.11", "C -0.01 -2.80 0.15"]}, "run_times": ["relaxation with r²SCAN+rVV10 in our DFT code (2 atoms): 4 s on 8 vCPUs (AMD EPYC).", "starting structures, relaxed by the learned potential PET-MAD-S 1.6 (71 atoms): 63 s on 4 vCPUs (AMD EPYC).", "r²SCAN+rVV10 relaxations in our DFT code, with searches for lower electronic states, 9 runs (71 to 72 atoms): 146 to 543 s each on 16 vCPUs (AMD EPYC).", "a search for resting places and paths, by the learned potential PET-MAD-S 1.6 (72 atoms): 607 s on 8 vCPUs (Intel Xeon).", "r²SCAN+rVV10 climbing elastic band in our DFT code, with a search for lower electronic states at its top, 2 runs (72 atoms): 782 to 1,616 s each on 16 vCPUs (AMD EPYC).", "single points in our DFT code, with searches for lower electronic states, by r²SCAN+rVV10, rev-vdW-DF2, RPBE, 4 runs (1 to 72 atoms): 37 to 571 s each on 16 vCPUs (AMD EPYC, Intel Xeon).", "HSE06+rVV10 single point in our DFT code, started from r²SCAN+rVV10's, with searches for lower electronic states, 4 runs (1 to 72 atoms): 15 to 43 s each on one H200.", "single points in our DFT code, with searches for lower electronic states, by r²SCAN+rVV10 (71 atoms): 174 s on 16 vCPUs (AMD EPYC).", "r²SCAN+rVV10 relaxation of the solid metal in our DFT code (2 atoms): 11 s on 8 vCPUs (AMD EPYC)."]}